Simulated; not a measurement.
{"formula": "KAu4In2", "space_group": "I4/mcm", "property": "optical response and colour of a metal", "method": {"name": "r²SCAN", "program": "dft", "known_error": "In our tests on 21 metals, its reflectance near 633 nm missed the measured one by 4 percentage points in the median, but by 19 to 28 in copper, TiN and AuAl₂, and in an earlier test by 38 in VN."}, "notes": ["The spectrum is that of independent particles, without local fields or spin–orbit coupling. The free electrons' damping isn't calculated, but taken as 0.1 eV. The transitions between bands are smeared by 0.1 eV, and their lifetimes, which would smooth peaks and dips, are left out.", "A reflectance is a flat surface's at normal incidence, and the colour is that of its mirror reflection in daylight. They and ε are means over polarisations. The film is free-standing and has that mean ε, and the sunlight is AM1.5G. The sphere is far smaller than the wavelength, and a value for a range is a mean over photon energy. The dip is the lowest clear local minimum from 390 to 750 nm, and its place is only rough.", "r²SCAN puts the filled d bands of Au too high, so any transitions from them begin too low, in a true metal by some tenths of an eV.", "The lowest plasmon is taken as the first energy at which ε₁ rises through zero with an ε₂ under 2, or under 5 if that zero is sharp. The strongest peak of energy loss can lie far higher. Over 8 eV ε₁ often grazes zero, so the plasmon can be many eV wide, and another zero could have counted. Its energy hasn't been tested against measurement."], "structure": {"cell": {"a": 8.735, "c": 8.426}, "sites": [["K", "4a", 0, 0, 0.25], ["Au", "16l", 0.1512, 0.6512, 0.1651], ["In", "8h", 0.3553, 0.8553, 0]], "relaxed_in": "r²SCAN", "starting_structure": "a measured one from the Crystallography Open Database"}, "values": {"unscreened_plasma_energy_of_free_electrons_eV": 5.22, "least_unscreened_plasma_energy_over_polarisations_eV": 4.08, "polarisation_of_plasmon_and_onset": "along c", "lowest_plasmon_eV": 9.05, "interband_onset_eV": null, "reflectance_percent": {"450 nm": 54, "550 nm": 59, "633 nm": 51, "650 nm": 51}, "permittivity_at_633_nm": {"ε1": -2.8, "ε2": 12}, "dip_in_reflectance": {"wavelength_nm": 640, "reflectance_percent": 51}, "interband_ε2": {"0.5 eV": 98, "0.75 eV": 37, "1 eV": 25, "1.25 eV": 15, "1.5 eV": 12, "2 eV": 13, "3 eV": 8.0, "5 eV": 3.6}, "plasmonic_quality_−ε1/ε2_at_633_nm": 0.24, "colour_CIELAB": {"L*": 80, "a*": -2, "b*": 3, "C*": 3}, "sunlight_absorbed_by_an_opaque_piece_percent": 32, "daylight_through_a_10_nm_film_percent": 33, "width_of_hyperbolic_range_eV": 0.0, "absorption_of_a_small_sphere_in_water_um2_per_um3": {"400 to 700 nm": 24, "700 to 1350 nm": 5.0}, "mean_interband_ε2_from_800_to_2500_nm": 30}, "ground_state": {"method": "r²SCAN", "program": "dft", "energy_above_hull_meV_per_atom": 0, "magnetic_order": "none"}, "notes_on_the_results": {"notes": ["The free electrons' plasma energy is 5.22 eV (4.1 across c and 6.9 along c). The plasmon is given for light polarised along c, where the crystal conducts best. That polarisation's ε₁ first rises through zero at 1.93 eV, but with an ε₂ of 9.7 that is too damped to count as a plasmon. The lowest zero that is sharp, or has little loss, is the plasmon at 9.05 eV.", "Up to 8 eV, the mean ε₂ of the transitions between bands has a local peak of 15 at 2.1 eV. For light polarised along c, the ε₂ of the transitions between bands is already over 1 at 0.3 eV, the lowest energy that is looked at, so no onset is given. A clear window, in which it stays under 1 just above the plasmon, is looked for only where the plasmon lies under 5 eV.", "At 633 nm, by axis, ε is −4.7 + 12i across c and 1.1 + 12i along c. Depending on the polarisation, it reflects 55% across c and 43% along c, a contrast of 12 points.", "Between 0.5 and 5 eV, a small sphere of it in water absorbs with its most prominent peak at 1.86 eV, where its cross-section for each volume is 23 μm² per μm³ and ε is −4.5 + 5.5i for the polarisation that absorbs most. By 5 eV that cross-section has risen further, to 108. The sphere's plasmon needs ε₁ near −3.5 and a small ε₂.", "From 6.53 eV to 8 eV, the highest that is looked at, ε₁ is negative for one polarisation and positive for another, and that is the widest of several such stretches. But to count as hyperbolic it has to be larger in size than ε₂ in both, and no such range is 0.05 eV wide. Within that stretch it comes nearest at 7.28 eV, where ε is 0.72 + 2.9i across c and −0.70 + 2.4i along c."]}, "run_times": {"this_property": ["r²SCAN single point with independent-particle optics (14 atoms, 192 k-points, 203 bands, k·p interpolation between the k-points): 2.8 min on 4 vCPUs (AMD EPYC)."]}}